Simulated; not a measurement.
{"film": "Mo3Si", "face": "Mo₃Si(110)", "precursor": "MoO2Cl2", "co_reactants": ["SiH3CH3"], "about": "A calculated cycle of thermal atomic layer deposition (ALD), in growth on one face of the film itself, so it says nothing of nucleation on another material. Its values are calculated, and use a measurement only where they say so. The precursor and the process may never have been tried, and volatility wasn't calculated. * marks an adsorbed species, (g) a gas and (s) a solid. Formulas show which atoms are joined, and no multiple bonds.", "caveat": "In rev-vdW-DF2's tests of this slab with Cl, CO and an adatom, a finer k-mesh than the energies' moved an energy of adsorption by up to 0.008 eV (0.5%), a wider cell (where the site was the same) by 0.005 eV (0.3%), and more held layers by 0.05 eV (3.1%), where the percentages are of those energies' mean size.", "series": ["Thermal ALD on Mo₃Si(110) with SiH3CH3, in which the metal's precursor changes", "Thermal ALD on Mo₃Si(110) from MoO2Cl2, in which the co-reactant changes", "Thermal ALD from MoO2Cl2 and SiH3CH3, in which the film or its face changes"], "conditions": "MoO2Cl2 at 10 Pa for 2 s, then SiH3CH3 at 100 Pa for 10 s, each followed by 5 s in vacuum.", "method": {"slab": "The slab was cut from the crystal at rev-vdW-DF2's lattice (a = 4.891 Å), and is 6.7 Å thick, with its lowest 44% of atoms held and Si outermost. In rev-vdW-DF2 it had the lowest surface energy of 15 endings of 5 low-index faces that aren't polar, each in its smallest cell, at chemical potentials midway between those of the film's equilibria with its two neighbouring solids.", "dft": "Plane-wave PAW DFT in our DFT code. Each adsorbed fragment and each step was calculated alone on a slab about 11 to 14 Å wide. Learned potentials proposed poses and paths, and rev-vdW-DF2 gave the structures and the adsorbates' harmonic vibrations. r²SCAN+rVV10, optB88-vdW and RPBE are single points on those. optB88-vdW is close kin to rev-vdW-DF2, so their agreement shows little. RPBE has no dispersion, and can leave a molecule unbound on those structures, which acts as a false barrier to its landing, so its kinetics means little for bulky precursors.", "network": "The steps were listed by rule: the loss of each ligand, the scissions of small fragments, chosen transfers of H and of ligands, and the ways to volatile products. A step outside that list may be faster. A metal complex or silane that any of our cycles doses is taken only in the pose in which it lands, even where a step makes it on the face. Some have a form that is lower by 0.2 to about 2 eV, so such a step can be far too slow. No step here joins C* to C2*, which can matter. ", "rates": "Harmonic transition-state theory, on the adsorbates' own modes less a saddle's lowest, with those under 50 cm⁻¹ raised to that, and ideal gases with their full entropy. There's no tunnelling, and equivalent paths count once. Diffusion and a molecule's landing in its adsorbed state are assumed to have no barrier. An atom joins or leaves a solid, with no barrier, as a bare adatom. On a flat face a lone one usually lies well above the solid, so the last ligand may leave more easily at a real step or island. A metal atom can also do so with one of the face's O, as at a kink, and in a further run with one halogen. Either can give etching, which may or may not be real. Where DFT's layers of a compound film's own elements, or of Al or Zn, gather into islands, atoms also pass straight between those and the solids, which can speed etching as well as growth, though a step's values are a lone adatom's. Other atoms first have to leave theirs.", "simulation": "Our own mean-field rate equations, with 15 sites a nm² and nothing fitted to measurements, ran from the clean face for up to 100 cycles. Residues can go on building up for thousands, so even a growth that isn't marked as still changing may later fall, or stop. By-products never return, one with a metal, Si or B but no C or H leaves no faster than its vapour pressure in that functional allows (where it isn't also a reactant, and the calculated solids and 100 Pa of O2 can make it up; RPBE's is often many powers of ten above the others', and can give false etching), and the face keeps its structure. In a cycle, residues stay on top and block the face, and a solid that their chemical potentials favour is only noted. The precursor was also run by itself, on the steps that all its cycles on this face share, and once more with its metal's carbides, nitrides, oxides and phosphides free to grow and one atomic layer of the film within reach. Any carbon of its own can also become graphite, with no barrier, in a third such run, and in no other. In those three its own O, and its N except on a nitride, are crowded as its other fragments are. No other solid has a surface of its own, so the model can miss the growth of an oxide that ends a real window. The cycles ended sooner only where they repeated exactly, or were very slow to integrate. Any others are marked as still changing if their deposit varied by over 5% plus 0.005 atoms a nm² in the last 30, unless they swing. A swing's mean can depend on the time steps. The metal and each calculated compound of the film's two elements can grow, with no barrier to nucleation or to mixing, though a bare metal atom reaches a compound only through its pure solid, and one atomic layer of the earlier film can react in each cycle, or in the whole of a reactant's run by itself. Many windows rest on that depth. Si or B that nothing takes up stays adsorbed, so its dose limits itself by assumption. Bare foreign adatoms that are under 1e-20 a site name no solid, unless the face also holds islands of them, or bare carbon chains.", "crowding": "A fragment's binding weakens as in DFT's layers of it, or of one with the same two or more atoms other than H, and steeply beyond the densest, which a small cell can make too sharp for a large ligand. Any other, and NH3, is raised by the layer's spreading pressure times its van der Waals footprint, and if it's volatile by at most its binding. Any attraction in DFT's layers is left out, unless single atoms gather into islands. A gas with a calculated vapour pressure counts as volatile above 1e-4 Pa, a sharp switch that can itself start or stop the growth. Only this cycle's own layers lend their curves, so another cycle on this face may crowd the same fragment differently. A molecule that may lie on top of the layer takes almost no room, so one that evaporates slowly can pile up past a layer. A metal complex's saddle is raised as its reactants are, and any other by the mean of its two sides. There are no hydrogen bonds between unlike species, so NH3 and H2O are hindered too much. In 5678 of our rev-vdW-DF2 calculations of a fragment or a saddle in a layer of another, made after this rule was chosen, the mean rise was 0.52 eV, and 0.80 eV by this rule, whose mean error was 0.50 eV (77% of the rises' mean size). 40% of those layers were of O, CO, Cl or F, and 75% on pure metals. A full layer can jam, since a step's products need their whole size in it, which can give a false lack of growth. Growth can be very sensitive to those sizes: making one residue 7% smaller cut one cycle's a hundredfold, and giving fragments that differ only in H their own sizes, in place of one, moved some onsets by over 200 K, in several functionals alike. The model also assumes that H crowds only H, that bare metal atoms crowd only each other, that a co-reactant's own O, N, halogen, Si, B, Al or Zn species crowd only each other (but for O beside a halide or oxide precursor), and that all the rest crowd each other. In DFT's layers those groups do crowd each other. The assumption stands in for a real layer's defects and for reactions on top of it, so the groups' amounts can add up to more than a real face holds. One further run has a single group."}, "checks_against_measurements": ["This model missed our pass mark against published processes (70% of each outcome right, and temperatures within 50 K, better than guessing their median and 75% in order). So did an earlier version, whose cases guided its changes. It ran at its own doses, on flat faces, and is fitted to no case, but wasn't built blind to any. Growth counted, self-limited or not, at any temperature that the paper tried, unless one foreign solid stayed favoured. The figures are rev-vdW-DF2's. Its new cases are too few for a pass. Of 6 processes that grew the metal, it grew it in 3, but all of those are just old cases with one more dose. In 6 that grew an oxide or a nitride, it grew no metal, but nothing else either. For 7 precursors, its temperatures of decomposition were a mean 219 K from the published ones (42% of the absolute temperature; +162 K with its sign), or 120 K (23%; +40 K) if their carbon can become graphite, against 85 K for guessing their median. Many of the published ones are only upper bounds, and one is disputed. On the old cases, which are no test of the changes, it grew the metal in 19 of the 24 that did (RPBE in 4, and rev-vdW-DF2 in 2 if every adsorbate crowds every other), and wrongly in 3 of the 11 that didn't. It was off by 78 K (16%; +58 K) in 18 lowest reported temperatures of growth, against 47 K for guessing, and by 267 K (50%; +255 K) in 8 of decomposition, or 126 K (24%; +37 K) with graphite, against 86 K. Temperatures outside 50 to 650 °C count as those ends, and without graphite 9 of the 15 precursors didn't decompose below 650 °C. Most of the processes that grew the metal burn the ligands of Ru, Rh or Ir, and none confirms the model's growth from a chloride, or of a silicide or an aluminide.", "Against the tabulated enthalpies of 26 whole reactions of 12 precursors (halides, carbonyls and RuO₄), for each molecule of precursor, the mean absolute error was 1.57 eV (47% of the mean size) in rev-vdW-DF2, 1.59 (47%) in r²SCAN+rVV10, 1.94 (57%) in optB88-vdW and 1.76 (52%) in RPBE. Every one was too far uphill in every method, so the methods' spread doesn't show this error. VASP repeated three of them in all but RPBE, and was a further 0.05 to 0.36 eV uphill (2% to 13% of the error). In rev-vdW-DF2, 93 differences between them of over 0.3 eV (5.1 on average) were 15% off, and 95% had the right sign. So rev-vdW-DF2 missed our pass mark (0.5 eV and 15%). For 3 that burn two precursors' ligands, the mean absolute error was 5.53 eV (8.9% of the mean size) in rev-vdW-DF2, 4.46 (7.1%) in r²SCAN+rVV10, 5.67 (9.1%) in optB88-vdW and 4.88 (7.8%) in RPBE. So rev-vdW-DF2 missed our pass mark (the same).", "Against 15 barriers of small molecules on Ru, Rh, Ir and NiAl, derived from measurements (three are those of functionals that match molecular beams, one of them RPBE), the mean absolute error was 0.41 eV (46% of the mean size) in rev-vdW-DF2, 0.50 (55%) in r²SCAN+rVV10, 0.35 (39%) in optB88-vdW and 0.16 (18%) in RPBE. On average rev-vdW-DF2 put the 7 from the gas 0.56 eV (77%) too low, the 5 splittings on the surface 0.29 eV (31%) too low and the 3 recombinations 0.28 eV (22%) too high. In rev-vdW-DF2, 29 differences between them of over 0.2 eV (0.87 on average) were 58% off, and 86% had the right sign. So rev-vdW-DF2 missed our pass mark (0.2 eV and 25%, with differences under 50% off and 85% right in sign). RPBE met it. Trends between faces are barely tested. No measured case had a halogen, a precursor or a large ligand, or was on Mo or a silicide.", "Against 9 binding energies of H, O and small molecules on Ru, Rh and Ir, derived from measurements, the mean absolute error was 0.33 eV (29% of the mean size) in rev-vdW-DF2, 0.49 (43%) in r²SCAN+rVV10, 0.33 (29%) in optB88-vdW and 0.29 (25%) in RPBE. In rev-vdW-DF2, all of them were too strong. RPBE's error is mostly that of NH₃ and two alkanes, which it binds too weakly or not at all. In rev-vdW-DF2, 7 differences between them of over 0.2 eV (0.61 on average) were 25% off, and 100% had the right sign. So rev-vdW-DF2 missed our pass mark (0.2 eV and 25%, with differences under 50% off and 85% right in sign). Trends between faces are barely tested. No measured case had a halogen, a precursor or a large ligand, or was on Mo or a compound."], "this_network": {"fragments": 78, "steps": {"with a saddle": 124, "with no saddle on their lowest proposed path": 4, "with an estimated top": 3, "dropped, since a fragment of theirs falls apart by itself": 1}, "layers": 16}, "how_steps_are_given": "Each functional's list is the reaction energy and the barrier (electronic, in eV), and log10 of the rate constant per second at 200, 300 and 400 °C. All are for the bare face, and count from reactants that lie apart, so crowding changes them. A rate is the constant times each reactant's coverage, and a landing's is for one site at its dose's pressure. The bonds and the prefactor are rev-vdW-DF2's, and the prefactor goes with the electronic barrier at 300 °C. The lists of fastest steps rank only scissions, chosen transfers and desorption, and not additions or most other reverse steps, which may be faster.", "cycle": {"simulation": "rev-vdW-DF2's at 575 °C", "outcome": "self-limited growth, off the film's composition, with solid SiO2 favoured", "its last cycle's balance for each Mo atom, to two figures, without traces but with side reactions, which an endless supply of gas can make huge": "MoO2Cl2(g) + 4.8 SiH3CH3(g) → MoSi2(s) + SiCl2(g) + 1.8 SiO(g) + 0.18 CO(g) + 7.5 H2(g) + 4.6 CH3(g)", "route": "One closed route along that cycle's net flows, for one unit of MoSi2. Others run beside it, so its net reaction needn't be the balance.", "net": {"reaction": "MoO2Cl2(g) + 5 SiH3CH3(g) → MoSi2(s) + SiCl2(g) + 2 SiO(g) + 15/2 H2(g) + 5 CH3(g)", "electronic energy, and free energy at 200, 300 and 400 °C with each gas at 1 bar, in eV": {"rev-vdW-DF2": [12.19, 5.51, 4.31, 3.1], "r²SCAN+rVV10": [12.51, 5.83, 4.63, 3.42], "optB88-vdW": [12.52, 5.84, 4.64, 3.43], "RPBE": [12.22, 5.54, 4.34, 3.13]}, "agreement": "The functionals agree on the sign at 300 °C, where they differ by up to 0.33 eV, or 7% of its mean size.", "by_other_methods": {"about": "Enthalpy at 298 K, partly from measurement. The gases and the solid's free atoms are in each method, in Gaussians, with rev-vdW-DF2's vibrations. The atoms condense by their elements' measured enthalpies of sublimation (CRC Handbook, 2000), and a compound forms from its elements in rev-vdW-DF2. It has no spin–orbit coupling, whose lowering of a heavy atom would put deposition further downhill. No rate or simulation uses it. Against the tabulated enthalpies of 12 reductions of gaseous halides and oxides by H₂, the mean absolute error was 0.46 eV (20% of the mean size) in ωB97M-V, 0.55 (23%) in ωB97M(2) and 0.35 (15%) in CCSD(T). So ωB97M-V missed our pass mark (0.5 eV and 15%). On the 26 reactions by which the slabs' methods were checked, the mean absolute error was 0.72 eV (21% of the mean size) in ωB97M-V, 0.85 (25%) in ωB97M(2) and 0.32 (9.4%) in CCSD(T). On the 3 that burn ligands, the mean absolute error was 1.68 eV (2.7% of the mean size) in ωB97M-V, 1.68 (2.7%) in ωB97M(2) and 0.32 (2.1%) in CCSD(T) (on the 1 that gave a value). No scored case had Rh or Ir.", "enthalpy_at_25_°C_eV": {"CCSD(T)": 10.23, "ωB97M-V": 10.19, "ωB97M(2)": 11.16}}}, "doses": [{"dose": "MoO2Cl2", "sum": "MoO2Cl2(g) + 3 Si* → MoSi2(s) + SiCl2(g) + 2 O*", "steps": [{"step": "MoO2Cl2(g) → MoO2Cl2*", "rev-vdW-DF2": [-2.97, 0.0, 3.8, 3.7, 3.7], "r²SCAN+rVV10": [-3.19, 0.0, 3.8, 3.7, 3.7], "optB88-vdW": [-2.95, 0.0, 3.8, 3.7, 3.7], "RPBE": [-0.97, 0.0, 3.8, 3.7, 3.7]}, {"step": "MoO2Cl2* → MoO2Cl* + Cl*", "rev-vdW-DF2": [-0.13, 0.3, 9.6, 10.2, 10.6], "r²SCAN+rVV10": [-0.15, 0.3, 9.7, 10.2, 10.6], "optB88-vdW": [-0.12, 0.32, 9.4, 10.0, 10.5], "RPBE": [-0.59, 0.0, 12.9, 12.9, 12.9], "bonds_at_the_saddle": "Mo–Cl 3.25 Å", "log10_prefactor": 12.8}, {"step": "MoO2Cl* → MoO2* + Cl*", "rev-vdW-DF2": [-0.09, 0.36, 9.1, 9.8, 10.2], "r²SCAN+rVV10": [0.0, 0.44, 8.3, 9.1, 9.6], "optB88-vdW": [-0.08, 0.35, 9.2, 9.8, 10.3], "RPBE": [-0.13, 0.45, 8.1, 8.9, 9.5], "bonds_at_the_saddle": "Mo–Cl 3.69 Å", "log10_prefactor": 12.9}, {"step": "MoO2* → MoO* + O*", "rev-vdW-DF2": [0.81, 1.22, 0.1, 2.4, 3.9], "r²SCAN+rVV10": [0.9, 1.28, -0.5, 1.9, 3.5], "optB88-vdW": [0.82, 1.21, 0.2, 2.4, 4.0], "RPBE": [0.94, 1.32, -1.0, 1.4, 3.1], "bonds_at_the_saddle": "Mo–O 2.89 Å", "log10_prefactor": 13.1}, {"step": "MoO* → Mo(s) + O*, as at a kink, with no saddle by assumption", "reaction_energy_eV": {"rev-vdW-DF2": -0.57, "r²SCAN+rVV10": -0.6, "optB88-vdW": -0.57, "RPBE": -0.37}}, {"step": "1/2 Mo(s) + Si* → 1/2 MoSi2(s)", "times": "2", "reaction_energy_eV": {"rev-vdW-DF2": -0.33, "r²SCAN+rVV10": -0.4, "optB88-vdW": -0.3, "RPBE": -0.4}}, {"step": "Cl* + Si* → SiCl*", "rev-vdW-DF2": [0.14, 0.37, 8.5, 9.2, 9.6], "r²SCAN+rVV10": [0.07, 0.43, 7.8, 8.7, 9.2], "optB88-vdW": [0.07, 0.35, 8.7, 9.4, 9.8], "RPBE": [-0.12, 0.26, 9.6, 10.1, 10.5], "bonds_at_the_saddle": "Si–Cl 2.30 Å", "log10_prefactor": 12.5}, {"step": "SiCl* + Cl* → SiCl2*", "rev-vdW-DF2": [-0.01, 0.41, 8.0, 8.8, 9.3], "r²SCAN+rVV10": [0.02, 0.48, 7.3, 8.2, 8.8], "optB88-vdW": [-0.05, 0.39, 8.2, 9.0, 9.5], "RPBE": [0.03, 0.33, 8.8, 9.5, 9.9], "bonds_at_the_saddle": "Cl–Si 2.25 Å", "log10_prefactor": 12.4}, {"step": "SiCl2* → SiCl2(g)", "rev-vdW-DF2": [2.38, 2.38, -7.2, -3.0, -0.1], "r²SCAN+rVV10": [2.67, 2.67, -10.4, -5.6, -2.3], "optB88-vdW": [2.33, 2.33, -6.7, -2.6, 0.3], "RPBE": [1.65, 1.65, 0.5, 3.3, 5.3], "log10_prefactor": 17.9}]}, {"dose": "SiH3CH3", "sum": "5 SiH3CH3(g) + 2 O* → 2 SiO(g) + 15/2 H2(g) + 5 CH3(g) + 3 Si*", "steps": [{"step": "SiH3CH3(g) → SiH3CH3*", "times": "5", "rev-vdW-DF2": [-1.43, 0.0, 5.1, 5.0, 5.0], "r²SCAN+rVV10": [-1.54, 0.0, 5.1, 5.0, 5.0], "optB88-vdW": [-1.3, 0.0, 5.1, 5.0, 5.0], "RPBE": [-0.75, 0.0, 5.1, 5.0, 5.0]}, {"step": "SiH3CH3* → SiH2CH3* + H*", "times": "5", "rev-vdW-DF2": [0.02, 0.31, 10.1, 10.6, 10.9], "r²SCAN+rVV10": [-0.05, 0.26, 10.6, 11.0, 11.3], "optB88-vdW": [0.14, 0.38, 9.3, 10.0, 10.4], "RPBE": [0.09, 0.31, 10.0, 10.5, 10.9], "bonds_at_the_saddle": "Si–H 1.82 Å", "log10_prefactor": 13.3}, {"step": "SiH2CH3* → SiHCH3* + H*", "times": "5", "rev-vdW-DF2": [0.12, 0.12, 11.7, 12.0, 12.2], "r²SCAN+rVV10": [0.15, 0.15, 11.3, 11.7, 11.9], "optB88-vdW": [0.13, 0.13, 11.5, 11.8, 12.0], "RPBE": [0.15, 0.15, 11.3, 11.6, 11.9], "bonds_at_the_saddle": "Si–H 2.34 Å", "log10_prefactor": 13.0}, {"step": "SiHCH3* → SiCH3* + H*", "times": "5", "rev-vdW-DF2": [0.25, 0.25, 10.7, 11.3, 11.6], "r²SCAN+rVV10": [0.23, 0.23, 11.0, 11.5, 11.8], "optB88-vdW": [0.31, 0.31, 10.1, 10.8, 11.2], "RPBE": [0.3, 0.3, 10.2, 10.8, 11.3], "bonds_at_the_saddle": "Si–H 2.45 Å", "log10_prefactor": 13.5}, {"step": "SiCH3* → CH3* + Si*", "times": "5", "rev-vdW-DF2": [0.12, 1.04, 1.6, 3.5, 4.8], "r²SCAN+rVV10": [0.2, 1.16, 0.2, 2.4, 3.8], "optB88-vdW": [0.17, 1.1, 1.0, 3.0, 4.3], "RPBE": [0.26, 1.19, 0.0, 2.2, 3.7], "bonds_at_the_saddle": "C–Si 2.21 Å", "log10_prefactor": 12.6}, {"step": "CH3* → CH3(g)", "times": "5", "rev-vdW-DF2": [2.29, 2.29, -7.5, -3.5, -0.8], "r²SCAN+rVV10": [2.16, 2.16, -6.1, -2.4, 0.2], "optB88-vdW": [2.27, 2.27, -7.3, -3.3, -0.6], "RPBE": [1.9, 1.9, -3.3, -0.1, 2.2], "log10_prefactor": 16.6}, {"step": "Si* + O* → SiO*", "times": "2", "rev-vdW-DF2": [-0.15, 0.57, 6.6, 7.7, 8.4], "r²SCAN+rVV10": [-0.24, 0.6, 6.3, 7.4, 8.2], "optB88-vdW": [-0.15, 0.57, 6.5, 7.6, 8.4], "RPBE": [-0.25, 0.67, 5.5, 6.8, 7.6], "bonds_at_the_saddle": "O–Si 2.29 Å", "log10_prefactor": 12.7}, {"step": "SiO* → SiO(g)", "times": "2", "rev-vdW-DF2": [2.7, 2.7, -11.7, -6.8, -3.4], "r²SCAN+rVV10": [3.11, 3.11, -16.1, -10.5, -6.5], "optB88-vdW": [2.52, 2.52, -9.8, -5.3, -2.1], "RPBE": [2.16, 2.16, -6.0, -2.1, 0.6], "log10_prefactor": 16.9}, {"step": "2 H* → H2*", "times": "15/2", "rev-vdW-DF2": [-0.2, 0.04, 13.0, 13.1, 13.1], "r²SCAN+rVV10": [-0.16, 0.1, 13.0, 13.1, 13.1], "optB88-vdW": [-0.27, 0.0, 13.0, 13.1, 13.1], "RPBE": [-0.3, 0.0, 13.0, 13.1, 13.1], "bonds_at_the_saddle": "H–H 1.39 Å", "log10_prefactor": 13.4}, {"step": "H2* → H2(g)", "times": "15/2", "rev-vdW-DF2": [0.38, 0.38, 11.6, 12.2, 12.5], "r²SCAN+rVV10": [0.45, 0.45, 10.9, 11.5, 12.0], "optB88-vdW": [0.32, 0.32, 12.2, 12.6, 12.9], "RPBE": [0.16, 0.16, 13.0, 13.1, 13.1], "log10_prefactor": 15.5}]}]}, "competing_reactions": {"fastest_steps_of_each_reactant_and_ligand": {"MoO2Cl2*": [{"step": "MoO2Cl2* → MoO2Cl* + Cl*", "values": "as above"}, {"step": "MoO2Cl2* → MoOCl2* + O*", "rev-vdW-DF2": [0.03, 0.72, 5.9, 7.2, 8.2], "r²SCAN+rVV10": [0.09, 0.72, 5.9, 7.3, 8.2], "optB88-vdW": [0.02, 0.7, 6.1, 7.4, 8.3], "RPBE": [-0.2, 0.55, 7.7, 8.7, 9.5], "bonds_at_the_saddle": "Mo–O 2.71 Å", "log10_prefactor": 13.6}, {"step": "MoO2Cl2* + Si* → MoO2Cl* + SiCl*", "rev-vdW-DF2": [0.01, 0.83, 3.7, 5.2, 6.3], "r²SCAN+rVV10": [-0.08, 0.79, 4.1, 5.6, 6.6], "optB88-vdW": [-0.04, 0.82, 3.7, 5.3, 6.3], "RPBE": [-0.71, 0.68, 5.3, 6.6, 7.5], "bonds_at_the_saddle": "Mo–Cl 3.60 Å, Cl–Si 2.19 Å", "log10_prefactor": 12.5}, {"step": "MoO2Cl2* → MoO2Cl2(g)", "rev-vdW-DF2": [2.97, 2.97, -12.4, -7.0, -3.3], "r²SCAN+rVV10": [3.19, 3.19, -14.7, -8.9, -4.9], "optB88-vdW": [2.95, 2.95, -12.2, -6.9, -3.2], "RPBE": [0.97, 0.97, 8.9, 10.6, 11.7], "log10_prefactor": 19.1}], "SiH3CH3*": [{"step": "SiH3CH3* → SiH2CH3* + H*", "values": "as above"}, {"step": "SiH3CH3* → SiH3* + CH3*", "rev-vdW-DF2": [0.18, 0.89, 3.2, 4.8, 5.9], "r²SCAN+rVV10": [0.16, 0.88, 3.3, 4.9, 6.0], "optB88-vdW": [0.22, 0.96, 2.4, 4.2, 5.4], "RPBE": [0.23, 0.99, 2.2, 3.9, 5.2], "bonds_at_the_saddle": "C–Si 2.26 Å", "log10_prefactor": 12.6}, {"step": "SiH3CH3* → SiH3CH3(g)", "rev-vdW-DF2": [1.43, 1.43, 2.0, 4.6, 6.3], "r²SCAN+rVV10": [1.54, 1.54, 0.7, 3.5, 5.4], "optB88-vdW": [1.3, 1.3, 3.4, 5.7, 7.3], "RPBE": [0.75, 0.75, 9.2, 10.5, 11.4], "log10_prefactor": 17.1}]}, "the_precursor_alone": {"about": "One dose and purge of the precursor on the clean face at 400 °C, in rev-vdW-DF2's simulation.", "gases_given_off_less_taken_up_per_nm2": {"MoO2Cl2(g)": -10, "MoOCl3(g)": 5.8, "SiCl4(g)": 0.6, "MoCl4(g)": 0.014}, "left_on_each_nm2": {"O*": 14, "SiO*": 0.17}, "one_of_its_routes": "MoO2Cl2(g) → 1/3 Mo(s) + 2/3 MoOCl3(g) + 4/3 O*", "steps": [{"step": "MoO2Cl2(g) → MoO2Cl2*", "values": "as above"}, {"step": "MoO2Cl2* → MoO2Cl* + Cl*", "values": "as above"}, {"step": "MoO2Cl* → MoOCl* + O*", "rev-vdW-DF2": [0.12, 0.81, 4.6, 6.1, 7.1], "r²SCAN+rVV10": [0.15, 0.85, 4.2, 5.7, 6.8], "optB88-vdW": [0.12, 0.8, 4.7, 6.2, 7.2], "RPBE": [0.18, 0.99, 2.6, 4.4, 5.7], "bonds_at_the_saddle": "Mo–O 2.42 Å", "log10_prefactor": 13.2}, {"step": "MoOCl* → MoO* + Cl*", "times": "1/3", "rev-vdW-DF2": [0.6, 3.1, 4.7, 5.9], "r²SCAN+rVV10": [0.75, 0.97, 2.0, 3.8, 5.1], "optB88-vdW": [0.62, 0.89, 2.9, 4.6, 5.7], "RPBE": [0.63, 1.02, 1.5, 3.4, 4.7], "bonds_at_the_saddle": "Mo–Cl 3.73 Å", "log10_prefactor": 12.4}, {"step": "MoOCl* + Cl* → MoOCl2*", "times": "2/3", "rev-vdW-DF2": [0.03, 0.17, 10.4, 10.7, 10.9], "r²SCAN+rVV10": [0.09, 0.21, 9.9, 10.3, 10.6], "optB88-vdW": [0.02, 0.16, 10.5, 10.8, 11.0], "RPBE": [0.2, 0.41, 7.8, 8.5, 9.1], "bonds_at_the_saddle": "Mo–Cl 2.75 Å", "log10_prefactor": 12.2}, {"step": "MoOCl2* + Cl* → MoOCl3*", "times": "2/3", "rev-vdW-DF2": [0.19, 0.33, 8.8, 9.4, 9.9], "r²SCAN+rVV10": [0.18, 0.35, 8.6, 9.3, 9.7], "optB88-vdW": [0.19, 0.31, 9.0, 9.6, 10.0], "RPBE": [0.49, 0.49, 7.0, 8.0, 8.7], "bonds_at_the_saddle": "Mo–Cl 3.65 Å", "log10_prefactor": 12.4}, {"step": "MoOCl3* → MoOCl3(g)", "times": "2/3", "rev-vdW-DF2": [3.24, 3.24, -13.8, -8.0, -3.9], "r²SCAN+rVV10": [3.25, 3.25, -13.9, -8.0, -4.0], "optB88-vdW": [3.18, 3.18, -13.2, -7.4, -3.4], "RPBE": [1.2, 1.2, 8.0, 10.0, 11.4], "log10_prefactor": 20.5}, {"step": "MoO* → Mo(s) + O*, as at a kink, with no saddle by assumption", "times": "1/3", "values": "as above"}]}, "by_thermodynamics": {"about": "Each reactant's most favourable overall reaction by itself or with the film, whatever its rate, among the calculated solids and this network's gases, by rev-vdW-DF2's free energy at 300 °C.", "MoO2Cl2": {"reaction": "Mo3Si(s) + MoO2Cl2(g) → MoCl2(s) + SiO2(s) + 3 Mo(s)", "electronic energy, and free energy at 200, 300 and 400 °C with each gas at 1 bar, in eV": {"rev-vdW-DF2": [-3.62, -2.4, -2.17, -1.94], "r²SCAN+rVV10": [-4.18, -2.96, -2.73, -2.5], "optB88-vdW": [-4.03, -2.81, -2.58, -2.35], "RPBE": [-2.01, -0.79, -0.56, -0.33]}, "agreement": "The functionals agree on the sign at 300 °C, where they differ by up to 2.17 eV, or 108% of its mean size."}, "SiH3CH3": {"reaction": "11/4 Mo3Si(s) + SiH3CH3(g) → 5/4 Mo5Si3(s) + Mo2C(s) + 3 H2(g)", "electronic energy, and free energy at 200, 300 and 400 °C with each gas at 1 bar, in eV": {"rev-vdW-DF2": [-0.38, -1.69, -1.89, -2.1], "r²SCAN+rVV10": [-0.08, -1.39, -1.59, -1.8], "optB88-vdW": [-0.2, -1.51, -1.71, -1.92], "RPBE": [0.13, -1.18, -1.38, -1.59]}, "agreement": "The functionals agree on the sign at 300 °C, where they differ by up to 0.51 eV, or 31% of its mean size."}}, "decomposition_in_the_gas": {"method": "Single points in Gaussian bases in our DFT code, on PBE0-D3(BJ) structures, for the single steps that a search with the learned potential OrbMol-v2 found likeliest. Saddles have transition-state theory's rates, and bonds that break without one a ceiling, from rejoining at every collision. The rates are for 10 Pa of the vapour in 100 Pa of N2, and are forward ones alone, so less is lost where the products rejoin. Surfaces, chains and routes of several steps aren't counted, and can be far faster. Against 5 measured rates of silanes' and aluminium alkyls' eliminations at high pressure, the rates were off by a mean factor of 18.1 in ωB97M-V, 19.8 in PBE0-D3(BJ) and 86.0 in r²SCAN-D4. As free-energy barriers, in ωB97M-V, 8 differences between them of over 0.2 eV (0.68 on average) were 29% off, and 100% had the right sign. So ωB97M-V missed our pass mark (tenfold, with differences under 50% off and 85% right in sign). No transition metal's rate was checked, nor the slowing at low pressure. These rates aren't in the simulation.", "MoO2Cl2": {"fastest_at_400_°C": "MoO2Cl2 → MoO2Cl + Cl", "log10 of a ceiling on the calculated channels' forward rate per second at 200, 300 and 400 °C": {"ωB97M-V": [-27.8, -20.4, -15.4], "PBE0-D3(BJ)": [-28.8, -21.3, -16.1], "r²SCAN-D4": [-30.6, -22.7, -17.2], "ωB97M(2)": [-29.0, -21.4, -16.2], "CCSD(T)": [-27.8, -20.5, -15.4]}}, "SiH3CH3": {"fastest_at_400_°C": "SiH3CH3 → SiHCH3 + H2", "doubts": ["This molecule is one of the check's. At 915 °C and high pressure, ωB97M-V's rate for single molecules is 1.8 times too slow."], "log10 of the calculated channels' forward rate per second at 200, 300 and 400 °C": {"ωB97M-V": [-14.1, -9.2, -5.7], "PBE0-D3(BJ)": [-12.9, -8.2, -4.9], "r²SCAN-D4": [-12.6, -7.9, -4.7], "ωB97M(2)": [-15.1, -10.0, -6.4], "CCSD(T)": [-14.6, -9.5, -6.0]}}}}, "simulated_growth": {"about": "Simulated every 25 °C. Growth is the metal's atoms a nm² in the last cycle, and counts from 0.15. It's unlimited, as in chemical vapour deposition, if it's over 30 or if a dose of the precursor by itself still deposits over a quarter as much after 200 to 1,900 s of it, on the shared steps, which lack any traps or routes that this cycle's add. That deposit may then still be changing, by tenfold or more. What one reactant deposits otherwise is named at about that share, and etching is a net loss of the metal. Such rates assume an endless supply of gas. Self-limited growth needn't be saturated, since the cycle may clear the residues that stop a reactant by itself. A window is where growth is self-limited, the metal's share of the deposit is within 9 at.% of the film's, the precursor doesn't go on depositing with its residues, and no foreign solid is named. One is named only if it's favoured at the end of every dose (in unlimited growth, of the precursor's), among the elements and the incomplete set of compounds, nearly all binary, that were calculated. The face also has to hold over one atom a nm² of each of its foreign elements, even if only in whole ligands, so a solid may be favoured within a window too. Of several, the one that gains most for each of its atoms is named, though another may be more stable. All four functionals put every checked deposition from a halide, a carbonyl or RuO4 too far uphill, by about half of its enthalpy's mean size, so a lack of growth, or etching, may be false even where they agree.", "doubt": "SiO leaves as fast as its vapour pressure in the model allows at 550 to 650 °C in rev-vdW-DF2; 550 to 650 °C in optB88-vdW; 425 to 550 °C in RPBE. That rate is an upper bound, and the pressure can be several powers of ten off, so any etching, onset or end of growth there is unsure. Near or below the simulated amounts of O*, DFT's layers rebuild the face or react, so their saturation is unsure, and a real face may go on reacting.", "rev-vdW-DF2": {"outcomes": {"50 to 175 °C": "no growth of Mo3Si, with solid C favoured", "200 to 550 °C": "no growth of Mo3Si, with solid SiO2 favoured", "575 to 625 °C": "self-limited growth, off the film's composition, with solid SiO2 favoured", "650 °C": "self-limited growth, off the film's composition; a dose converts or removes nearly all of the main solid within reach, so the amounts may depend on that assumed depth"}, "°C": [100, 150, 200, 250, 300, 350, 400], "Mo in a cycle": [0.011, 0, 0, 0, 0, 0, 0], "Si in a cycle": [0.0077, 0.067, 0, 0, 0, 0, 0], "Mo from the precursor alone": [0.0071, 0, 0, 0, -0.01, 0, 0], "still_changing_in_the_last_cycle": "175 to 200 °C", "at_400_°C_where_the_cycles_give_no_growth": {"left_on_each_nm2": {"O*": 15, "Si*": 13, "SiO*": 1.6}}}, "r²SCAN+rVV10": {"outcomes": {"50 to 175 °C": "no growth of Mo3Si, with solid C favoured", "200 to 650 °C": "no growth of Mo3Si, with solid SiO2 favoured"}, "°C": [100, 150, 200, 250, 300, 350, 400], "Mo in a cycle": [0, 0, 0.011, 0, 0, 0, 0], "Si in a cycle": [0, 0.012, 0.023, 0, 0, 0, 0], "Mo from the precursor alone": [0, 0.028, 0, 0, 0, 0, 0], "still_changing_in_the_last_cycle": "200 °C", "at_400_°C_where_the_cycles_give_no_growth": {"left_on_each_nm2": {"Si*": 18, "O*": 15, "C2*": 0.15}, "most_limiting_step": "None was found within a few cycles, but making C* + O* → CO* ten times faster both ways helps later. Over the last 20 of 200 more cycles the mean growth is 0.00013 with that haste, and 2.2e-05 without. No other step was followed so long."}}, "optB88-vdW": {"outcomes": {"50 to 200 °C": "no growth of Mo3Si, with solid C favoured", "225 to 550 °C": "no growth of Mo3Si, with solid SiO2 favoured", "575 to 625 °C": "self-limited growth, off the film's composition, with solid SiO2 favoured", "650 °C": "self-limited growth, off the film's composition; a dose converts or removes nearly all of the main solid within reach, so the amounts may depend on that assumed depth"}, "°C": [100, 150, 200, 250, 300, 350, 400], "Mo in a cycle": [0.013, 0, 0, 0, 0, 0, 0], "Si in a cycle": [0, 0.0073, 0.068, 0, 0, 0, 0], "Mo from the precursor alone": [0.008, 0, 0, 0, 0, 0, 0], "still_changing_in_the_last_cycle": "225 °C", "at_400_°C_where_the_cycles_give_no_growth": {"left_on_each_nm2": {"O*": 15, "Si*": 5.5, "SiO*": 4.2}}}, "RPBE": {"outcomes": {"50 to 150 °C": "no growth of Mo3Si, with solid C favoured", "175 °C": "no growth of Mo3Si, with solid SiO2 favoured", "200 °C": "no growth of Mo3Si, with solid C favoured", "225 to 425 °C": "no growth of Mo3Si, with solid SiO2 favoured", "450 to 475 °C": "self-limited growth, off the film's composition, with solid SiO2 favoured", "500 to 625 °C": "self-limited growth, off the film's composition; a dose converts or removes nearly all of the main solid within reach, so the amounts may depend on that assumed depth", "650 °C": "etching; a dose converts or removes nearly all of the main solid within reach, so the amounts may depend on that assumed depth"}, "°C": [100, 150, 200, 250, 300, 350, 400], "Mo in a cycle": [0, 0.0072, 0, 0, 0, 0, 0.022], "Si in a cycle": [0.015, 0.014, 0.0067, 0, 0, 0, 0.044], "Mo from the precursor alone": [0, 0, 0, 0, 0, 0, -0.032], "still_changing_in_the_last_cycle": "150 to 175 °C", "earlier_cycles_that_did_grow_where_the_last_doesn't,_if_ten_or_more": {"175 °C": 13}, "at_400_°C_where_the_cycles_give_no_growth": {"left_on_each_nm2": {"O*": 12, "SiO*": 5.3, "Si*": 1.9}, "most_limiting_step": "SiO* → SiO(g), in the dose and purge of SiH3CH3. Its barrier on the bare face is 2.16 eV. Made ten times faster both ways, it raises the growth a few cycles later from 0.022 to 0.22, the most of 16 tried that pile up no residue. Over the last 20 of 200 more cycles the mean growth is 0.22 with that haste, and 0.022 without. The gas's vapour pressure may be what limits it."}}, "rev-vdW-DF2, if every adsorbate crowds every other": {"50 °C": "no growth of Mo3Si, with solid SiO2 favoured", "75 to 175 °C": "no growth of Mo3Si, with solid C favoured", "200 to 275 °C": "no growth of Mo3Si, with solid SiO2 favoured", "300 to 625 °C": "self-limited growth, off the film's composition, with solid SiO2 favoured", "650 °C": "no growth of Mo3Si"}, "rev-vdW-DF2, if a metal atom can join or leave the film with one halogen, as at a kink": {"50 to 175 °C": "no growth of Mo3Si, with solid C favoured", "200 to 550 °C": "no growth of Mo3Si, with solid SiO2 favoured", "575 to 625 °C": "self-limited growth, off the film's composition, with solid SiO2 favoured", "650 °C": "self-limited growth, off the film's composition; a dose converts or removes nearly all of the main solid within reach, so the amounts may depend on that assumed depth"}}, "one_simulated_cycle": {"about": "Cycle 100 of rev-vdW-DF2's simulation at 575 °C, on each nm². Only the largest amounts are given.", "doses": [{"dose": "MoO2Cl2", "gases_given_off_less_taken_up": {"MoO2Cl2(g)": -0.27, "SiCl2(g)": 0.26, "SiO(g)": 0.15}, "left_after_its_purge": {"O*": 14, "Si*": 14, "SiO*": 1.4}, "change_in_solids": {"MoSi2(s)": 0.26}}, {"dose": "SiH3CH3", "gases_given_off_less_taken_up": {"H2(g)": 2.0, "SiH3CH3(g)": -1.3, "CH3(g)": 1.2, "SiO(g)": 0.32, "CO(g)": 0.048}, "left_after_its_purge": {"Si*": 15, "O*": 15, "SiO*": 0.91}, "change_in_solids": {}}]}, "simulated_window_up_to_400_°C": {"rev-vdW-DF2": "none", "r²SCAN+rVV10": "none", "optB88-vdW": "none", "RPBE": "none", "agreement": "No functional has one.", "rev-vdW-DF2, if every adsorbate crowds every other": "none", "rev-vdW-DF2, if a metal atom can join or leave the film with one halogen, as at a kink": "none"}}